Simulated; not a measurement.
{"formula": "K3U2NpO9", "space_group": "P-3m1", "property": "effective masses", "method": {"name": "r²SCAN without spin–orbit coupling or phonons, as the bare bands' conductivity masses, averaged over each edge's carriers at 300 K", "program": "The DFT code and BoltzTraP2 26.3.1"}, "notes": ["A carrier's mass is the harmonic mean over directions.", "The distance to the next band is the least at one k-point, among the states within 0.1 eV of the edge.", "The masses are averaged over magnetic domains.", "The moments are held in their order, which a real crystal may have lost at 300 K. Another order, even of nearly the same energy, can halve or double a heavy mass.", "Values are capped at 50 mₑ. A heavier mass is only rough, and the interpolation's noise can make it far too light.", "In reality an actinide's 5f bands are much changed by spin–orbit coupling and by correlation, which are left out, so the figures for any edge that is made of them are only a rough guide.", "The remaining notes are on the crystal's structure and ground state.", "A partly filled 5f shell has several states in r²SCAN, and a calculation can end in one that is up to 0.1 eV per atom above the lowest, with another gap and another ranking of the magnetic orders.", "The ground state's moments on uranium and neptunium are the spins alone, without the orbital moments that spin–orbit coupling brings. The real moments on uranium and neptunium, and their order, may be quite different, or they may vanish.", "r²SCAN puts the filled 5f levels of uranium and neptunium too high and the empty ones too low, so the real gap may be much wider than r²SCAN's, as it was by 1.5 to 2 eV in our tests of three dioxides.", "With spin–orbit coupling a gap in r²SCAN is usually too narrow, so it needn't be nearer the real one than the gap without.", "r²SCAN can choose the wrong magnetic order, or give one to a crystal that really has none."], "caution": "Some of these results are doubtful; see the notes after them.", "values": {"electron_mass_mₑ": 22, "electron_masses_by_direction_mₑ": {"in the ab plane": 20, "along c": 26}, "electron_density_of_states_mass_mₑ": 11, "effective_density_of_conduction_states_at_300_K_per_cm3": 8.6e+20, "distance_to_the_next_conduction_band_of_its_spin_eV": 0.11, "hole_mass_mₑ": "over 50", "hole_masses_by_direction_mₑ": {"in the ab plane": "over 50", "along c": "over 50"}, "hole_density_of_states_mass_mₑ": 33, "effective_density_of_valence_states_at_300_K_per_cm3": 4.7e+21, "distance_to_the_next_valence_band_of_its_spin_eV": 0.0}, "structure": {"cell": {"a": 6.074, "c": 7.452}, "sites": [["K", "1a", 0, 0, 0], ["K", "2d", "1/3", "2/3", 0.3335], ["U", "2d", "1/3", "2/3", 0.8329], ["Np", "1b", 0, 0, 0.5], ["O", "3e", 0.5, 0, 0], ["O", "6i", 0.1661, 0.8339, 0.6666]], "relaxed_in": "r²SCAN", "starting_structure": "a calculated one from the Alexandria database"}, "ground_state": {"method": "r²SCAN", "program": "dft", "energy_above_hull_meV_per_atom": 13, "magnetic_order": "antiferromagnetic"}, "notes_on_the_results": {"notes": ["Holes: 700 mₑ in the ab plane and 430 along c, with a harmonic mean of 580. Their density-of-states mass, with all bands and valleys, is 32.7 mₑ. At the edge's own wavevector, the next band of its spin lies 0.03 eV lower. Among the states within 0.1 eV of the edge, that vertical distance falls to zero.", "The gap of these bands, 0.88 eV, is well under HSE06's, 3.10, so their edges may be other states than the real ones, or have other shapes.", "The magnetic cell is twice as large as the crystal's primitive cell. That folds the bands, so the next band can be the same one, brought from another wavevector.", "The remaining notes are on the crystal's structure and ground state.", "In its magnetic order, a distortion strains the crystal by up to 0.3% and shifts atoms by up to 0.09 Å, which is averaged out in the structure that is given."], "on_the_method": {"known_error": "We have no test on magnets or on bands as narrow as its electrons' and holes', whose masses depend strongly on the functional, and whose real carriers often hop as small polarons."}}, "run_times": {"this_property": ["r²SCAN single point with band energies, 4 runs (30 atoms, 256 k-points, spin-polarised): from 21 min (bands at 101 k-points) to 40 min (bands at 320 k-points) on 32 vCPUs (Intel Xeon), summing to 1.9 h.", "BoltzTraP2, band interpolation and Boltzmann transport (30 atoms, 14 bands, 100 irreducible k-points): 4 s on 4 vCPUs (AMD EPYC).", "Together these used 60 vCPU-hours."]}}